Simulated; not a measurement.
{"formula": "CsTl2PaI8", "space_group": "P2/m", "property": "relaxed structure and formation energy", "method": {"name": "r²SCAN+rVV10", "program": "dft", "known_error": "On compounds of Pa to Cm in our tests, with or without rVV10, it missed over 50 measured formation enthalpies by 0.07 to 0.08 eV per atom and 147 volumes by 2.2% on average. Its competing phases and elements may have used any of our builds. Put on one zero, their energies agreed within 0.13 meV per atom in nine of ten, but about one magnetic run in fifty ended in another state."}, "notes": ["The values with spin–orbit coupling rest on a further run, with no atom moved. All the others leave it out. With Pa to Cm we haven't tested the coupling's effect on the formation energy against measurement, and it can differ much between functionals and between programs.", "The hull is built from a list of measured and predicted phases of these elements, in the same method. Most of those were relaxed by a learned potential and then loosely by DFT, which in a few left the potential's cell as it was.", "In our tests the cohesive energies of Th to Cm missed by up to 1 eV per atom.", "Without spin–orbit coupling, which lowers free atoms of Tl, Pb, Bi and Po, the cohesive energy is too high.", "A label such as I1 counts that element's sites, in the structure's order.", "Our list of phases has no other structure of this formula, so none was compared.", "Few compounds of Pa have been made, so a missing competing phase is likelier than usual.", "Protactinium has no stable isotope, so this crystal is radioactive.", "Where empty 5f levels set the gap, that in r²SCAN+rVV10 can be far narrower than a hybrid functional's, and we haven't tested it against measurement.", "With spin–orbit coupling a gap in r²SCAN+rVV10 is usually too narrow, so it needn't be nearer the real one than the gap without."], "caution": "Some of these results are doubtful; see the notes after them.", "structure": {"cell": {"a": 6.967, "b": 10.791, "c": 8.29, "beta": 117.03}, "sites": [["Cs", "1a", 0, 0, 0], ["Tl", "2l", 0.5, 0.2201, 0.5], ["Pa", "1b", 0, 0.5, 0], ["I", "2m", 0.6222, 0, 0.2936], ["I", "2n", 0.4634, 0.5, 0.2362], ["I", "4o", 0.0466, 0.305, 0.7691]], "relaxed_in": "r²SCAN+rVV10", "before_relaxation": {"source": "a calculated one from the Alexandria database", "space_group": "P2/m", "cell": {"a": 7.556, "b": 10.891, "c": 8.327, "beta": 93.03}, "sites": [["Cs", "1a", 0, 0, 0], ["Tl", "2l", 0.5, 0.2249, 0.5], ["Pa", "1b", 0, 0.5, 0], ["I", "2m", 0.4446, 0, 0.2455], ["I", "2n", 0.3309, 0.5, 0.2011], ["I", "4o", 0.1415, 0.3085, 0.7881]]}}, "values": {"formation_energy_eV_per_atom": -1.03, "energy_above_hull_meV_per_atom": 53, "cohesive_energy_eV_per_atom": 3.03, "band_gap_eV": 0.88, "gap_is_direct": true, "least_direct_gap_eV": 0.88, "density_g_per_cm3": 5.35, "volume_Å3_per_atom": 46.26, "magnetic_order": "none", "formation_energy_with_spin_orbit_eV_per_atom": -1.009, "band_gap_with_spin_orbit_eV": 0.67, "least_direct_gap_with_spin_orbit_eV": 0.71, "dimensions_of_bonding": 3, "is_polar": false, "nearest_neighbours_Å": {"Pa–I": 2.92, "Tl–I": 3.26, "Cs–I": 3.89}, "neighbours": {"Cs": "8 I (6 at 3.89 and 2 at 4.32 Å)", "Tl": "6 I (2 at 3.26, 2 at 3.55 and 2 at 3.67 Å)", "Pa": "6 I (2 at 2.92 and 4 at 2.96 Å) [PaI₆ octahedron]", "I1": "2 Tl at 3.26 Å (94° apart) and 2 Cs at 3.89 and 4.32 Å", "I2": "1 Pa at 2.92 Å and 2 Tl at 3.67 Å", "I3": "1 Pa at 2.96 Å, 1 Tl at 3.55 Å and 1 Cs at 3.89 Å"}, "lowest_mixture_of_other_formulas": [{"formula": "CsPaI6", "space_group": "R-3m", "share_of_atoms": 0.667, "formation_energy_eV_per_atom": -1.263, "structure_is_from": "Alexandria"}, {"formula": "TlI", "space_group": "Cmcm", "share_of_atoms": 0.333, "formation_energy_eV_per_atom": -0.724, "structure_is_from": "the Materials Project"}], "energy_above_that_mixture_meV_per_atom": 53}, "notes_on_the_results": {"notes": ["DFT reaches this structure both by itself and after a learned potential has taken the relaxation's first steps. No distortion of lower symmetry was looked for, except any that an order of spins or orbitals brings, so the crystal may be unstable against one.", "The crystal's relaxation moved far from the starting structure.", "Through its 6 I, Tl shares edges with 2 Tl and 2 Pa. Through its 6 I, Pa shares edges with 4 Tl. That count leaves out Cs.", "The crystal's strongest bonds, judged by their lengths, formed layers before its relaxation, and now form a three-dimensional network. A bond that joins them, Cs–I, has shortened from 4.76 to 4.32 Å.", "The formation energy is relative to bcc Cs, hcp Tl, tetragonal Pa and solid I₂.", "No moments survive from a start with parallel spins.", "The band gap is direct, at Γ. The conduction bands are as low at the zone-boundary point k = (0.5, 0, −0.5), to within 0.01 eV. Here k is in the reciprocal axes of the conventional cell.", "Spin–orbit coupling changes the gap by at most a third, and on average narrows the direct gaps by under a third of the least one, so the bands are taken not to be inverted by it."]}, "run_times": {"relaxation_and_ground_state": ["The learned potential PET-MAD, first guess at the structure, which DFT may not use (12 atoms): 20 s on 4 vCPUs (AMD EPYC).", "r²SCAN+rVV10 single point, 3 runs (12 atoms): from 24 s (24 k-points) to 53 s (16 k-points, spin-polarised) on 4 vCPUs (Intel Xeon), summing to 2.1 min.", "r²SCAN+rVV10 single point, 2 runs (12 atoms, 96 k-points): 15 to 19 s each on 16 vCPUs (Intel Xeon).", "r²SCAN+rVV10 relaxation, 4 runs (12 atoms): from 9 s (20 k-points, 2 steps) to 32 s (40 k-points, 9 steps) on 16 vCPUs, summing to 69 s.", "r²SCAN+rVV10 single point with band energies, 2 runs (12 atoms, 48 k-points): 22 s (bands at 52 k-points) and 32 s (bands at 109 k-points) on 16 vCPUs (Intel Xeon).", "r²SCAN+rVV10+SOC single point with band energies, 2 runs (12 atoms, 24 k-points): 25 s (bands at 12 k-points) and 26 s (with a search for the band edges over many further k-points) on 16 vCPUs (Intel Xeon).", "Together these used 65 vCPU-minutes."]}}